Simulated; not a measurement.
{"formula": "BN", "space_group": "P6_3/mmc", "property": "point defect", "of": {"defect": "interstitial Al"}, "method": {"name": "HSE06 supercell at one k-point, with the atoms relaxed from where r²SCAN+rVV10 left them after a search in PBEsol, and corrected for its size, with r²SCAN+rVV10's changes of energy in a larger supercell of 200 atoms", "program": "VASP 6.6.1, with our DFT code for the band gap and the permittivities, and pydefect 0.10.1 for the correction", "known_error": "This sort of defect wasn't checked systematically, but donors' levels deeper than 0.1 eV were 0.3 eV from measured ones on average, and anion vacancies' 0.5 eV; those tests had no larger supercell and no relaxation in the hybrid. This method failed a later check on impurities of many sorts, though it would have passed without the cases in Ge. It missed 11 of 52 measured levels, and we allowed at most a fifth. With each missed one put at a band edge, it was off by 17% of the gap on average, and a guess of mid-gap by 24%. That leaves out 54 more, which it hadn't settled or hadn't been run for. Of the 33 in hosts other than Ge it missed 2, and was off by 9%, against that guess's 24%."}, "notes": ["Charges from +3 to −3 were calculated, in a supercell of 96 atoms whose images lie 9.9 Å apart. There, at one mean-value k-point, away from Γ, VASP relaxed twelve defect structures with PBEsol, and then, with r²SCAN+rVV10, the best at each charge that the defect held. A relaxation stops, often at its first step in the second functional, once it is predicted to gain under 4 meV more in the first or 8 meV in the second, and that gain is counted. One that runs out of steps may have up to 50 meV left. The size correction (after Kumagai and Oba) uses a static permittivity of 3.2 to 6.3 by axis.", "Each charge's spin was chosen at a k-point that splits degenerate levels, and in PBEsol unless another came close there, so a higher one may be the true one. Only its likeliest places were calculated, so a lower one may have been missed. Only the nearest neighbours are listed, so longer bonds may be left out.", "The remaining notes are on the crystal's structure and ground state.", "The gap in r²SCAN+rVV10 is typically 20 to 30% too narrow, by our tests."], "caution": "Some of these results are doubtful; see the notes after them.", "structure": {"cell": {"a": 2.501, "c": 6.526}, "sites": [["B", "2c", "1/3", "2/3", 0.25], ["N", "2d", "1/3", "2/3", 0.75]], "relaxed_in": "r²SCAN+rVV10", "starting_structure": "a measured one from the Crystallography Open Database"}, "values": {"host_band_gap_eV": 5.52, "stable_charges": [3, 1, 0, -1, -2], "further_charges_may_be_stable": true, "transition_levels": [{"charges": "+3/+1", "above_valence_band_eV": 1.61, "below_conduction_band_eV": 3.91}, {"charges": "+1/0", "above_valence_band_eV": 4.14, "below_conduction_band_eV": 1.38}, {"charges": "0/-1", "above_valence_band_eV": 4.7, "below_conduction_band_eV": 0.82}, {"charges": "-1/-2", "above_valence_band_eV": 5.43, "below_conduction_band_eV": 0.09}]}, "ground_state": {"method": "r²SCAN+rVV10", "program": "our DFT code", "energy_above_hull_meV_per_atom": 0, "magnetic_order": "none"}, "notes_on_the_results": {"notes": ["VASP then relaxed the perfect cell and seven of the defect's structures in HSE06, on the same lattice but without dispersion forces. The perfect cell's atoms hardly moved. The valence-band top is the perfect cell's highest level, moved by r²SCAN's step from its k-point to the true top, and the gap of 5.5 eV is HSE06's by our DFT code.", "With r²SCAN+rVV10, VASP also relaxed the states that are stable or nearly so in a larger supercell, of 200 atoms whose images lie 12.5 Å apart, and corrected them likewise. That changed their energies by +0.05 eV at +3, −0.02 eV at +2, −0.09 eV at +1, −0.26 eV at 0, −0.11 eV at −1 and −0.29 eV at −2. Left free in that cell, the defect and its images dragged whole layers along, by 0.3 Å at a charge of −2, as one defect in a large crystal couldn't. So that change is from a second relaxation, with the mean position of each layer's distant atoms held in its plane, which ended 0.10 eV higher. In a large crystal the layers' shear near the defect might regain part of that. HSE06 wasn't run in that cell, and its energies at those charges are given the same changes. A still larger cell might move a level by up to as much again, either way.", "At a charge of 0 the larger supercell lowered the energy by 0.16 eV against the nearest other charges', so the first one was relaxed again with r²SCAN+rVV10, from HSE06's structure. It ended 0.17 eV lower than before, in much the same form as the larger cell's. HSE06's own relaxation has already reached that form, so its energy at that charge is given a change of −0.10 eV instead, which is that of the nearest other charges.", "As the Fermi level rises through the gap, the defect's charge goes from +3 to +1, then 0, then −1, then −2. (+3/+1) lies 1.61 eV above the valence-band top and 3.91 eV below the conduction-band bottom. It takes more than one electron at once (negative U), and there the charge +2 lies 0.21 eV higher. (+1/0) lies 4.14 eV above the valence-band top and 1.38 eV below the conduction-band bottom. (0/−1) lies 4.70 eV above the valence-band top and 0.82 eV below the conduction-band bottom. (−1/−2) lies 5.43 eV above the valence-band top and 0.09 eV below the conduction-band bottom.", "Counting from the valence-band top, the study from r²SCAN+rVV10's energies, in the same gap, has (+3/+1) at 1.62 eV; (+1/0) at 3.99 eV; (0/−1) at 4.76 eV; (−1/−2) at 5.39 eV.", "At a charge of +3, it has 6 N at 2.08 Å and 6 B at 2.30 Å. At a charge of +1, it has 6 N at 2.53 to 2.55 Å and 6 B at 2.56 Å. At a charge of 0, with one unpaired electron and 58% of the atoms' spin on one Al and two B, it has 1 N at 2.17 Å and 3 B at 2.26 to 2.42 Å. At a charge of −1, it has 2 B at 2.10 Å and 4 N at 2.54 Å. At a charge of −2, with one unpaired electron and 63% of the atoms' spin on two B and one Al, it has 4 B at 2.08 to 2.53 Å and 2 N at 2.31 to 2.42 Å, and one N atom has moved 1.0 Å away from it.", "The defect's own relaxation in HSE06 gained 0.01 eV at +3, 0.01 eV at +2, 0.01 eV at +1, 0.17 eV at 0, 0.03 eV at −1, 0.03 eV at −2 and 0.04 eV at −3.", "The following capture's numbers are only for information, and aren't settled, since one of its two states isn't counted as stable. At a charge of +3 the defect can capture an electron from the conduction-band bottom, which frees 3.70 eV. The atoms then move, by 4.1 amu^½ Å in mass-weighted distance, and give 1.25 eV to phonons, so the emission peaks at 2.45 eV. Of that relaxation, 0.14 eV is the correction for the cell's size, mostly for the ions' polarisation beyond it. The motion and its forces are only those within the cell. By the forces that set off that motion, the phonons' mean energy is 43 meV, and so the Huang–Rhys factor is 29. That makes the band 0.54 eV wide at half its height in the cold, and 0.66 eV at 300 K. The two states' parabolas cross 1.2 eV up, which is the classical barrier to capture without light. Any error in HSE06's gap passes into these energies. This capture is at the level (+3/+2), 1.82 eV above the valence-band top and 3.70 eV below the conduction-band bottom. That isn't among the levels above, since the state at a charge of +2 misses being stable by 0.21 eV where it comes nearest. In that state, with one unpaired electron and 57% of the atoms' spin on one Al, it has 6 N at 2.33 Å and 6 B at 2.44 Å.", "That near the conduction-band bottom, and at so high a charge, (−1/−2) may not lie in the gap at all, given the error of the correction for the cell's size.", "HSE06 often makes so wide a gap too narrow, by a few tenths of an eV or, in the widest, by over 2 eV, so levels may lie further from one edge or both than is given, and one just inside the true gap may be missed."]}, "run_times": {"this_property": ["Our DFT code, r²SCAN single point, 2 runs (4 atoms): 3 s (324 k-points) and 7 s (1,350 k-points) on 4 vCPUs.", "Our DFT code, r²SCAN single point with band energies, 4 runs (4 atoms): from 2 s (720 k-points, bands at 4 k-points) to 4 s (324 k-points, bands at 140 k-points) on 4 vCPUs, summing to 12 s.", "Our DFT code, HSE06 single point with band energies (4 atoms, 192 k-points, bands at 6 k-points): 12 s on 16 vCPUs (AMD EPYC).", "Our DFT code, r²SCAN DFPT Γ-point phonons, permittivity and Born charges with their ground state (4 atoms, 324 k-points, further k-points of its own for the field's response): 8 s on 4 vCPUs (Intel Xeon 6975P-C).", "pydefect, finite-size charge corrections, 30 runs: 2 to 4 s each on 4 vCPUs (AMD EPYC), summing to 82 s.", "Its runs, timed or not, include those on the perfect crystal, and the semilocal search for the defect's structures."]}}